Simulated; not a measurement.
{"formula": "Pd2BiTe", "space_group": "Pbcm", "property": "relaxed structure and formation energy", "method": {"name": "r²SCAN", "program": "dft", "known_error": "On compounds other than oxides and halides in our tests, it missed measured formation enthalpies by 0.06 eV per atom and volumes by 1.6% on average. Its competing phases and elements may have used any of our builds. Put on one zero, their energies agreed within 0.13 meV per atom in nine of ten, but about one magnetic run in fifty ended in another state."}, "notes": ["A learned potential took the relaxation's first steps, and DFT finished it. No distortion of lower symmetry was looked for, except any that an order of spins or orbitals brings, so the crystal may be unstable against one.", "The values with spin–orbit coupling rest on a further run, with no atom moved. All the others leave it out. In our tests on four compounds of Pb, formation energies lay 0.12 eV per atom below measured enthalpies on average without the coupling, and 0.03 below with it.", "The hull is built from a list of measured and predicted phases of these elements, in the same method. Most of those were relaxed by a learned potential and then loosely by DFT, which in a few left the potential's cell as it was.", "In our tests the cohesive energies of 22 transition metals missed by 0.4 eV per atom on average, and a compound carries its elements' errors in proportion.", "Without spin–orbit coupling, which lowers free atoms of Tl, Pb, Bi and Po, the cohesive energy is too high.", "The states at the Fermi level are averaged over about 0.1 eV.", "A label such as Pd1 counts that element's sites, in the structure's order.", "The formation energy is relative to fcc Pd (ferromagnetic in r²SCAN, unlike the real metal; the moments lower that metal by about 10 meV per Pd atom), rhombohedral Bi and trigonal Te."], "structure": {"cell": {"a": 8.463, "b": 7.329, "c": 5.72}, "sites": [["Pd", "4c", 0.1164, 0.25, 0], ["Pd", "4c", 0.6369, 0.25, 0], ["Bi", "4d", 0.3794, 0.0916, 0.25], ["Te", "4d", 0.129, 0.5709, 0.25]], "relaxed_in": "r²SCAN", "before_relaxation": {"source": "a calculated one from the Alexandria database", "space_group": "Pbcm", "cell": {"a": 8.541, "b": 7.376, "c": 5.743}, "sites": [["Pd", "4c", 0.1135, 0.25, 0], ["Pd", "4c", 0.6392, 0.25, 0], ["Bi", "4d", 0.3789, 0.0922, 0.25], ["Te", "4d", 0.1282, 0.572, 0.25]]}}, "values": {"formation_energy_eV_per_atom": -0.345, "energy_above_hull_meV_per_atom": 9, "cohesive_energy_eV_per_atom": 3.53, "band_gap_eV": 0.0, "states_at_fermi_level_per_eV_per_atom": 0.44, "unenhanced_sommerfeld_coefficient_mJ_per_K2_per_mol_of_atoms": 1.03, "density_g_per_cm3": 10.29, "volume_Å3_per_atom": 22.17, "magnetic_order": "none", "formation_energy_with_spin_orbit_eV_per_atom": -0.314, "band_gap_with_spin_orbit_eV": 0.0, "states_at_fermi_level_with_spin_orbit_per_eV_per_atom": 0.42, "dimensions_of_bonding": 3, "is_polar": false, "nearest_neighbours_Å": {"Pd–Te": 2.75, "Pd–Bi": 2.85}, "neighbours": {"Pd1": "4 Te (2 at 2.75 and 2 at 2.84 Å), 2 Pd at 2.86 Å and 2 Bi at 2.89 Å", "Pd2": "2 Te at 2.77 Å, 4 Bi (2 at 2.85 and 2 at 2.89 Å) and 2 Pd at 2.86 Å", "Bi": "6 Pd (2 at 2.85 and 4 at 2.89 Å)", "Te": "6 Pd (2 at 2.75, 2 at 2.77 and 2 at 2.84 Å)"}, "shortest_distances_of_other_pairs_Å": {"Bi–Bi": 3.68}, "lowest_mixture_of_other_formulas": [{"formula": "Pd3Te2", "space_group": "R32", "share_of_atoms": 0.417, "formation_energy_eV_per_atom": -0.398, "structure_is_from": "OQMD"}, {"formula": "PdBi", "space_group": "P6_3/mmc", "share_of_atoms": 0.333, "formation_energy_eV_per_atom": -0.298, "structure_is_from": "the Materials Project"}, {"formula": "BiPdTe", "space_group": "P2_13", "share_of_atoms": 0.25, "formation_energy_eV_per_atom": -0.348, "structure_is_from": "the Materials Project"}], "energy_above_that_mixture_meV_per_atom": 8}, "notes_on_the_results": {"notes": ["Through its 4 Te, Pd1 shares edges with 5 Pd, and corners with 10 Pd (Pd–Te–Pd 99 to 134°). Through its 2 Te, Pd2 shares an edge with 1 Pd, and corners with 8 Pd (Pd–Te–Pd 62 to 134°). That count leaves out Bi.", "The crystal lies 9 meV per atom above another structure of this formula, one built by analogy with a form of Pd₂SbTe, in space group P-6m2. That structure has a formation energy of −0.354 eV per atom and 22.2 Å³ per atom, and is listed with 4 atoms in its primitive cell. On its own mesh of k-points, that structure's gap is zero in r²SCAN.", "No lower state came from starting with parallel spins."]}, "run_times": {"relaxation_and_ground_state": ["The learned potential PET-MAD, first guess at the structure, which DFT may not use (16 atoms): 14 s on 4 vCPUs (AMD EPYC).", "r²SCAN single point, 2 runs (16 atoms): 16 s (96 k-points, light settings) and 19 s (24 k-points, spin-polarised) on 4 vCPUs (AMD EPYC).", "r²SCAN single point, 3 runs (16 atoms): from 10 s (96 k-points, spin-polarised, light settings) to 19 s (240 k-points) on 16 vCPUs (Intel Xeon), summing to 48 s.", "r²SCAN relaxation, 2 runs (16 atoms, 5 steps): 14 s (120 k-points) and 30 s (240 k-points) on 16 vCPUs (Intel Xeon).", "r²SCAN single point with band energies (16 atoms, 120 k-points, bands at 142 k-points): 43 s on 16 vCPUs (Intel Xeon).", "r²SCAN single point with density of states (16 atoms, 60 k-points, 480-point k-mesh for the density of states): 22 s on 16 vCPUs (Intel Xeon).", "r²SCAN+SOC single point with density of states (16 atoms, 60 k-points, 480-point k-mesh for the density of states): 67 s on 16 vCPUs (Intel Xeon).", "Together these used 63 vCPU-minutes."]}}